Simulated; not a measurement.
{"formula": "EuTiO3", "space_group": "Pm-3m", "property": "the band gap in LAK, TASK, mTASK or HLE17, semilocal stand-ins for a hybrid", "method": {"name": "a meta-GGA made for gaps, starting from the crystal as relaxed in r²SCAN", "program": "VASP 6.6.1", "settings": {"functional": "LAK"}, "run_in": "LAK", "in_general": "Each meta-GGA is self-consistent on the ground state's structure and magnetic order, without spin–orbit coupling. In our tests against measured gaps, mean errors for s–p semiconductors and wide-gap insulators were: TASK +0.1 and −0.5 eV, mTASK +0.4 and +0.5, LAK −0.2 and −2.4, HLE17 −0.3 and −1.7, and r²SCAN −0.6 and −2.5. All were low for oxides with empty d shells, and TASK averaged −0.7 in oxides and fluorides. VASP gives the levels, and our own scripts find the band edges. Any check in GPAW calls Libxc through a wrapper of our own for LAK and HLE17, and makes some of its PAW files afresh.", "caveats": ["In an insulator, potentials of this kind put the f levels of Eu too near the Fermi level. So a real gap that involves them usually comes out too small, and is often missing where the shell holds electrons.", "The ground state's runs didn't search the filling of the open d or f shell, so a state of lower energy, perhaps with a gap, may have been missed."]}, "notes": ["In an insulator, potentials of this kind put the f levels of Eu too near the Fermi level. So a real gap that involves them usually comes out too small, and is often missing where the shell holds electrons."], "structure": {"cell": {"a": 3.899}, "sites": [["Eu", "1a", 0, 0, 0], ["Ti", "1b", 0.5, 0.5, 0.5], ["O", "3c", 0, 0.5, 0.5]], "relaxed_in": "r²SCAN", "starting_structure": "a measured one from the Crystallography Open Database"}, "values": {"band_gap_in_LAK_in_eV": 0, "excess_of_the_least_direct_gap_over_the_band_gap_in_LAK_in_eV": null}, "notes_on_the_results": {"notes": ["Band gap in LAK, by VASP, on the structure and in the magnetic order that r²SCAN gave: none, as the valence and conduction bands overlap, by at least 0.05 eV. It keeps the ground state's symmetry and order of moments, so a gapped state with the orbitals or the charges ordered otherwise would be missed.", "Band gap in r²SCAN itself, by our DFT code in the ground state: none, as the valence and conduction bands overlap, by at least 0.05 eV.", "Moments within atomic spheres in LAK: Eu 6.71 μB (r²SCAN has 6.68)."]}, "run_times": {"this_calculation": ["VASP, LAK ground state and band-edge search, including its r²SCAN start (10 atoms, 6×6×6 k-mesh, spin-polarised): 72 min on 16 vCPUs (AMD EPYC)."]}}